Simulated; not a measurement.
{"material": "amorphous SiO₂/largely crystalline HfO₂ with an oxide layer of 75% Nb and 25% Zr", "family": "dipole layers between amorphous silica and largely crystalline hafnia", "design": {"dopant": "Nb", "codopant": "Zr", "share": 25}, "added_cations_1e14_per_cm2": {"Nb": 5.44, "Zr": 1.81}, "method": "Learned potentials made this structure. NEP89 quenched the two films, and PET-MAD relaxed them, and then, with every mass set to 25 u, melted the middle of the stack at 5000 K, held it at 3200 K for 4.5 ps, cooled it to 1400 K in 9 ps and then to 100 K, and relaxed it. r²SCAN at 500 eV (PAW, Γ point, dipole correction) then relaxed it for up to 12 steps, towards 0.12 eV/Å. Atoms tagged 0 stayed where the potentials put them, and those tagged 2 moved as one body. The undoped stacks' and crystalline oxides' values were calculated beforehand in the DFT code, with the same PAW files. A threshold shift is the vacuum step of a blank, which is the same stack with a layer of HfO₂, less this stack's.", "check_against_measurements": "This method missed its check: for six elements, differences between mean shifts were 0.32 V off, where 0.25 was allowed and predicting no change gives 0.44. That supports a large change's direction, and not its size. The other quantities are unchecked. No measured shift was compared for Nb. No measured shift was compared for Zr.", "limits": "There is no silicon channel, gate metal or fixed charge, and the layer was put at the interface by hand. The potentials have no explicit long-range electrostatics. PET-MAD's energies favour large dipoles more than r²SCAN's do, so it probably exaggerates differences between layers. The slab's free faces can set its gap. The melt's height is fixed by an assumed volume for each oxide, which the added thickness mostly repeats.", "note": "This is one small glass. Its step scatters from glass to glass by 0.6 to 1.2 V, depending on the layer, so only the mean of many is a prediction. A state's shares are as the DFT code divides it among the atoms, and another division would give other shares.", "zero_of_the_shifts": "The blank only adds HfO₂ to HfO₂, which should shift nothing, yet its vacuum step lies 0.26 ± 0.05 V from that of the stack with no layer, for an unknown cause. So the zero of these shifts is unsure by about that much, and those from the blank were mostly more negative than the measured ones. This layer's mean shift is negative from the blank and positive from the stack with no layer, so the calculation doesn't show which way it moves a threshold.", "threshold_shift_of_all_cells_V": {"mean": -0.156, "standard_error": 0.06, "cells": 126, "mean_from_the_stack_with_no_layer": 0.112}, "r2SCAN": {"vacuum_step_hafnia_less_silica_eV": -1.425, "slab_gap_eV": 3.636, "highest_filled_state_shares": {"Si": 0.01, "O": 0.95, "Hf": 0.02, "Nb": 0.01, "Zr": 0.0}, "lowest_empty_state_shares": {"Si": 0.0, "O": 0.32, "Hf": 0.06, "Nb": 0.62, "Zr": 0.0}, "threshold_shift_V": -0.202, "largest_force_left_eV_per_angstrom": 0.107, "dopants": {"Nb": {"effective_coordination_number": 4.37, "oxygen_bond_angstrom": 1.902, "share_of_its_oxygens_on_Si": 0.23, "share_of_its_oxygens_on_Hf": 0.5}, "Zr": {"effective_coordination_number": 5.42, "oxygen_bond_angstrom": 2.083, "share_of_its_oxygens_on_Si": 0.33, "share_of_its_oxygens_on_Hf": 0.33}}, "Si_O_Si_bridges": 43, "oxygens_on_one_Si": 10, "O_O_bonds": 0}, "structure_from_the_learned_potentials": {"cell_angstrom": [10.5, 10.5, 30.0], "elements": "Si Si O O Si O O Si O Si Si Si O O O O Si Si O O O O Si O O O O O Si O Si O O O O O Si O Si O Si O O O O O O O O O Si O Si Si Si Si O Si O O O O O Si Si O O O O O O Si O O O O O O Hf O O O O O Hf O O Hf O Hf O O Hf O O O Hf Hf O Hf Hf O O Hf O O O O Hf Hf O Hf Hf Hf O O O O Hf O O O O O O O Hf O Hf Hf O O Hf O O O O Hf Hf Hf O Hf O O Nb O Nb O O Nb O O Nb O O O O O O Nb O O O O O O O O Nb Zr Zr", "tags": "100111101110010111010010101001011010100111000111111010001110000100111010112212212112222221111121121222211212222121211112221111112122212121211122111111111111111111111111111", "positions_angstrom": [[7.093, 4.805, 13.409], [10.06, 7.42, 6.513], [2.42, 7.739, 7.652], [3.737, 8.18, 9.974], [0.197, 7.602, 15.836], [0.118, 3.247, 9.474], [6.305, 5.726, 10.167], [6.4, 3.985, 7.06], [6.402, 0.393, 11.203], [2.477, 1.461, 12.175], [9.394, 2.668, 10.431], [7.18, 6.887, 6.207], [9.618, 8.591, 7.565], [4.078, 1.301, 12.086], [2.889, 2.609, 8.576], [0.702, 9.194, 9.901], [0.652, 3.641, 12.389], [7.659, 4.968, 9.698], [6.654, 5.325, 6.117], [4.532, 3.13, 15.704], [2.307, 5.9, 5.856], [6.117, 7.909, 5.476], [5.076, 5.323, 11.161], [0.992, 3.598, 7.05], [4.167, 4.34, 10.224], [8.722, 7.001, 5.648], [10.049, 7.468, 11.815], [6.251, 1.048, 8.624], [8.091, 9.01, 7.93], [5.802, 4.617, 12.427], [3.432, 8.661, 8.502], [1.902, 0.7, 10.851], [9.48, 0.212, 14.831], [0.709, 1.144, 8.497], [8.147, 3.706, 10.603], [4.889, 4.062, 7.629], [9.495, 5.964, 11.521], [2.571, 5.163, 8.33], [4.986, 8.916, 6.102], [2.095, 8.259, 11.979], [1.504, 0.052, 9.418], [10.31, 9.809, 12.314], [0.806, 8.001, 5.609], [0.138, 6.085, 7.274], [6.625, 2.439, 6.479], [5.902, 0.632, 13.783], [8.631, 1.319, 9.959], [8.374, 5.528, 12.642], [1.878, 0.929, 13.596], [8.861, 6.029, 10.013], [3.672, 8.074, 11.573], [2.778, 10.134, 8.495], [0.607, 8.678, 11.447], [1.266, 2.675, 8.385], [3.678, 4.028, 8.696], [6.469, 0.862, 6.999], [4.249, 6.571, 11.817], [5.26, 0.223, 12.359], [10.042, 2.528, 11.92], [7.447, 4.266, 8.259], [7.717, 10.283, 6.943], [4.834, 8.659, 7.708], [3.55, 8.438, 5.415], [7.235, 0.481, 9.833], [1.484, 5.181, 7.105], [7.299, 7.582, 7.693], [2.108, 3.04, 12.009], [7.759, 9.488, 9.431], [3.422, 7.934, 17.626], [5.354, 0.035, 6.074], [4.6, 9.213, 12.266], [2.321, 7.546, 6.037], [2.294, 9.639, 19.104], [5.261, 8.389, 15.286], [3.755, 4.316, 24.534], [6.2, 7.811, 24.582], [2.707, 2.553, 19.015], [6.52, 6.059, 22.77], [7.637, 0.811, 23.049], [2.695, 7.75, 20.849], [3.799, 6.056, 22.573], [10.404, 0.726, 20.466], [5.199, 7.925, 20.616], [9.054, 9.558, 22.573], [7.637, 4.31, 23.056], [9.008, 7.811, 24.53], [3.754, 0.812, 24.525], [2.388, 7.808, 23.051], [6.195, 0.806, 24.574], [1.46, 4.317, 19.274], [7.862, 0.856, 20.933], [7.993, 2.39, 18.908], [9.215, 9.58, 20.512], [9.531, 4.094, 16.732], [9.001, 0.813, 24.526], [7.863, 9.639, 19.01], [1.652, 7.614, 18.855], [10.302, 6.058, 24.158], [10.459, 8.035, 20.205], [2.388, 4.31, 23.056], [5.053, 9.557, 24.153], [6.519, 2.561, 22.767], [1.274, 9.559, 22.771], [9.286, 2.036, 17.142], [0.102, 2.712, 18.823], [6.199, 4.306, 24.585], [2.278, 1.148, 17.011], [9.047, 2.564, 22.573], [5.05, 6.057, 24.161], [2.385, 0.811, 23.054], [3.798, 2.567, 22.575], [9.45, 6.118, 20.413], [7.64, 7.808, 23.055], [4.075, 2.489, 20.52], [1.269, 6.058, 22.764], [2.679, 0.853, 20.929], [4.793, 0.747, 16.518], [7.944, 7.825, 20.913], [9.284, 2.614, 20.486], [9.006, 4.316, 24.531], [3.801, 9.556, 22.569], [1.268, 2.559, 22.764], [5.227, 0.736, 20.671], [2.832, 9.649, 15.622], [0.31, 2.2, 15.741], [0.562, 8.174, 17.265], [1.317, 0.903, 18.97], [6.994, 7.749, 17.114], [10.3, 9.558, 24.16], [4.126, 6.069, 20.463], [0.95, 7.807, 24.581], [0.944, 0.811, 24.583], [5.05, 2.559, 24.16], [2.717, 4.256, 20.95], [0.948, 4.307, 24.581], [10.491, 4.318, 20.763], [3.757, 7.81, 24.524], [3.9, 9.552, 20.421], [10.299, 2.56, 24.158], [6.689, 7.873, 19.176], [5.538, 6.15, 18.932], [6.614, 0.783, 19.192], [6.524, 9.558, 22.762], [9.047, 6.061, 22.573], [3.789, 2.283, 17.162], [7.528, 8.783, 13.797], [0.622, 4.199, 15.833], [0.632, 4.004, 13.938], [5.28, 9.615, 18.627], [9.362, 9.229, 13.869], [7.952, 4.27, 20.82], [5.245, 4.2, 20.41], [6.987, 7.61, 15.297], [7.502, 1.359, 16.53], [0.323, 5.949, 18.886], [5.13, 2.215, 18.619], [10.375, 0.402, 17.625], [2.046, 3.942, 17.042], [2.803, 5.88, 19.0], [4.242, 9.233, 16.652], [0.298, 5.018, 11.599], [7.285, 3.396, 14.152], [0.644, 8.737, 14.703], [0.757, 6.13, 15.598], [6.731, 5.917, 14.583], [9.1, 7.683, 15.338], [6.637, 4.123, 17.388], [8.023, 6.128, 19.005], [6.738, 4.612, 19.046], [6.22, 2.01, 15.178], [1.159, 0.347, 15.363]]}, "structure_after_r2SCAN": {"cell_angstrom": [10.5, 10.5, 30.0], "elements": "Si Si O O Si O O Si O Si Si Si O O O O Si Si O O O O Si O O O O O Si O Si O O O O O Si O Si O Si O O O O O O O O O Si O Si Si Si Si O Si O O O O O Si Si O O O O O O Si O O O O O O Hf O O O O O Hf O O Hf O Hf O O Hf O O O Hf Hf O Hf Hf O O Hf O O O O Hf Hf O Hf Hf Hf O O O O Hf O O O O O O O Hf O Hf Hf O O Hf O O O O Hf Hf Hf O Hf O O Nb O Nb O O Nb O O Nb O O O O O O Nb O O O O O O O O Nb Zr Zr", "tags": "100111101110010111010010101001011010100111000111111010001110000100111010112212212112222221111121121222211212222121211112221111112122212121211122111111111111111111111111111", "positions_angstrom": [[7.201, 4.817, 13.332], [10.06, 7.42, 6.513], [2.42, 7.739, 7.652], [3.757, 8.156, 9.958], [0.306, 7.727, 15.748], [0.115, 3.256, 9.452], [6.332, 5.76, 10.143], [6.4, 3.985, 7.06], [6.443, 0.398, 11.18], [2.545, 1.505, 12.099], [9.405, 2.698, 10.43], [7.18, 6.887, 6.207], [9.618, 8.591, 7.565], [4.146, 1.337, 12.019], [2.889, 2.609, 8.576], [0.73, 9.189, 9.865], [0.744, 3.72, 12.272], [7.68, 4.994, 9.678], [6.654, 5.325, 6.117], [4.811, 3.242, 15.526], [2.307, 5.9, 5.856], [6.117, 7.909, 5.476], [5.12, 5.332, 11.144], [0.992, 3.598, 7.05], [4.198, 4.357, 10.21], [8.722, 7.001, 5.648], [10.097, 7.504, 11.756], [6.251, 1.048, 8.624], [8.091, 9.01, 7.93], [5.884, 4.614, 12.384], [3.432, 8.661, 8.502], [1.946, 0.699, 10.82], [9.538, 0.362, 14.754], [0.709, 1.144, 8.497], [8.162, 3.739, 10.592], [4.889, 4.062, 7.629], [9.557, 6.009, 11.432], [2.571, 5.163, 8.33], [4.986, 8.916, 6.102], [2.14, 8.26, 11.962], [1.511, 0.058, 9.406], [10.407, 9.868, 12.25], [0.806, 8.001, 5.609], [0.138, 6.085, 7.274], [6.625, 2.439, 6.479], [5.973, 0.644, 13.726], [8.647, 1.343, 9.967], [8.465, 5.554, 12.565], [1.977, 0.992, 13.527], [8.886, 6.058, 9.941], [3.715, 8.074, 11.559], [2.778, 10.134, 8.495], [0.667, 8.693, 11.413], [1.266, 2.675, 8.385], [3.678, 4.028, 8.696], [6.469, 0.862, 6.999], [4.305, 6.578, 11.818], [5.298, 0.238, 12.317], [10.088, 2.611, 11.909], [7.447, 4.266, 8.259], [7.717, 10.283, 6.943], [4.834, 8.659, 7.708], [3.55, 8.438, 5.415], [7.263, 0.495, 9.816], [1.484, 5.181, 7.105], [7.299, 7.582, 7.693], [2.17, 3.073, 11.862], [7.787, 9.5, 9.428], [3.682, 7.975, 17.473], [5.354, 0.035, 6.074], [4.629, 9.237, 12.228], [2.321, 7.546, 6.037], [2.581, 9.761, 18.87], [5.346, 8.426, 15.041], [4.086, 4.427, 24.326], [6.531, 7.921, 24.373], [2.982, 2.673, 18.827], [6.851, 6.169, 22.561], [7.968, 0.921, 22.841], [2.995, 7.87, 20.633], [4.13, 6.166, 22.365], [10.69, 0.813, 20.228], [5.491, 8.042, 20.409], [9.384, 9.669, 22.364], [7.968, 4.42, 22.847], [9.338, 7.922, 24.322], [4.085, 0.922, 24.316], [2.719, 7.918, 22.843], [6.526, 0.917, 24.366], [1.735, 4.424, 19.087], [8.169, 0.969, 20.709], [8.238, 2.582, 18.753], [9.488, 9.679, 20.302], [9.731, 4.215, 16.602], [9.332, 0.923, 24.318], [8.124, 9.737, 18.804], [1.914, 7.713, 18.685], [10.632, 6.169, 23.95], [10.75, 8.14, 20.037], [2.719, 4.42, 22.847], [5.384, 9.667, 23.945], [6.85, 2.671, 22.559], [1.604, 9.67, 22.563], [9.509, 2.167, 16.965], [0.362, 2.808, 18.616], [6.53, 4.416, 24.377], [2.489, 1.343, 16.812], [9.378, 2.674, 22.365], [5.381, 6.168, 23.953], [2.716, 0.921, 22.846], [4.129, 2.677, 22.367], [9.715, 6.22, 20.207], [7.971, 7.919, 22.847], [4.382, 2.6, 20.314], [1.6, 6.169, 22.556], [2.978, 0.967, 20.709], [4.965, 0.847, 16.362], [8.245, 7.92, 20.704], [9.578, 2.718, 20.292], [9.336, 4.427, 24.323], [4.132, 9.667, 22.361], [1.599, 2.67, 22.556], [5.535, 0.856, 20.441], [2.976, 9.738, 15.606], [0.476, 2.344, 15.548], [0.725, 8.303, 17.163], [1.609, 1.02, 18.77], [7.071, 7.946, 16.913], [10.631, 9.668, 23.952], [4.421, 6.168, 20.252], [1.281, 7.917, 24.373], [1.275, 0.921, 24.374], [5.381, 2.67, 23.952], [3.03, 4.362, 20.748], [1.279, 4.417, 24.373], [10.795, 4.414, 20.573], [4.088, 7.92, 24.315], [4.2, 9.675, 20.201], [10.63, 2.67, 23.95], [6.954, 7.964, 18.978], [5.82, 6.238, 18.741], [6.904, 0.904, 18.93], [6.855, 9.668, 22.553], [9.378, 6.171, 22.364], [4.024, 2.43, 16.972], [7.639, 8.847, 13.662], [0.816, 4.337, 15.683], [0.83, 4.181, 13.793], [5.511, 9.738, 18.424], [9.461, 9.363, 13.814], [8.278, 4.423, 20.62], [5.558, 4.303, 20.214], [7.075, 7.67, 15.108], [7.65, 1.413, 16.552], [0.59, 6.05, 18.694], [5.402, 2.367, 18.408], [10.643, 0.524, 17.382], [2.28, 4.072, 16.844], [3.07, 5.969, 18.817], [4.462, 9.288, 16.501], [0.37, 5.072, 11.449], [7.476, 3.4, 14.04], [0.746, 8.876, 14.623], [0.892, 6.27, 15.49], [6.835, 5.93, 14.496], [9.212, 7.798, 15.249], [6.913, 4.263, 17.162], [8.301, 6.243, 18.767], [7.039, 4.692, 18.829], [6.427, 2.015, 15.08], [1.294, 0.438, 15.319]]}, "run_times": ["melt and quench of 2 cells with the learned potential PET-MAD, 64 runs (171 atoms): 4,089 to 6,558 s each on 4 vCPUs (AMD EPYC).", "r²SCAN relaxation, 128 runs (171 atoms): 105 to 1,025 s each on 16 vCPUs (AMD EPYC, Intel Xeon).", "HSE06 single point, 4 runs (171 atoms): 503 to 756 s each on 16 vCPUs (AMD EPYC)."]}